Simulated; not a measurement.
{"formula": "Pd14PtIn", "space_group": "Amm2", "property": "Bader charges", "method": {"name": "r²SCAN, with Bader's analysis of the density", "program": "our DFT code", "known_error": "In our tests on over 100 crystals, our DFT code's and VASP's mean charges of an element differed by 0.01 e in the median, and by about 0.3 e at most, in perchlorates, where our DFT code's match a calculation with all the electrons."}, "notes": ["Sites are numbered by element in the order of the structure's list, and are given only where an element's atoms differ by 0.05 e or more.", "A Bader charge is not an oxidation state: in a salt it's usually smaller, and in an alloy it also counts how the atoms share the space.", "Our own script averages the atoms' charges, and gives any maximum of the density on a bond between two like atoms of a non-metal or metalloid to those atoms.", "Electrons between the atoms, as in an electride, count as an atom's unless the density has a maximum there.", "The values leave out spin–orbit coupling."], "caution": "The crystal's structure or ground state is in some doubt; see the notes after the results.", "structure": {"cell": {"a": 9.123, "b": 5.57, "c": 9.597}, "sites": [["Pd", "2a", 0, 0, 0.0004], ["Pd", "2a", 0, 0, 0.5], ["Pd", "4c", 0.2479, 0, 0.6677], ["Pd", "4c", 0.2494, 0, 0.1681], ["Pd", "4d", 0, 0.2497, 0.2502], ["Pd", "4e", 0.5, 0.2497, 0.0858], ["Pd", "8f", 0.2492, 0.2494, 0.4179], ["Pt", "2b", 0.5, 0, 0.3345], ["In", "2b", 0.5, 0, 0.8351]], "relaxed_in": "r²SCAN", "starting_structure": "a calculated one from the Alexandria database"}, "values": {"mean_charges_e": {"Pd": -0.04, "Pt": -0.38, "In": 0.94}, "charges_of_unlike_sites_e": {"Pd1": -0.02, "Pd2": -0.01, "Pd3": -0.07, "Pd4": 0.01, "Pd5": -0.01, "Pd6": -0.1, "Pd7": -0.05}, "mean_basin_volumes_Å3": {"Pd": 15.2, "Pt": 17.5, "In": 13.6}}, "ground_state": {"method": "r²SCAN", "program": "our DFT code", "energy_above_hull_meV_per_atom": 26, "magnetic_order": "ferromagnetic"}, "notes_on_the_results": {"notes": ["The remaining notes are on the crystal's structure and ground state.", "DFT often gives a metal weak moments that the real one lacks, so this one's may not be real."]}, "run_times": {"this_property": ["Our DFT code, r²SCAN single point with Bader charges (16 atoms, 1,008 k-points, spin-polarised): 6.2 min on 16 vCPUs (Intel Xeon)."]}}